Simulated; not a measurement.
{"formula": "ZnIn2Te4", "space_group": "I-4", "property": "barrier to an ion's migration", "of": {"ion": "Zn", "charge": 2, "mechanism": "vacancy", "path": "the easiest"}, "method": {"name": "r²SCAN+rVV10 in a supercell, on paths from nudged elastic bands in the learned potential PET-MAD", "program": "The DFT code, with UPET 0.3.1 and ASE 3.30 for the paths", "known_error": "For doubly charged ions in crystals without moments we have compared only four barriers with measurements, which plain r²SCAN missed by 0.1 to 0.3 eV, three of them too low."}, "notes": ["The barrier is the least energy, above the lowest form of one isolated vacancy, at which the hops that were found join into an endless path. The energy to make the vacancy, its binding to other defects, and zero-point motion are left out.", "The supercell has 56 atoms and repeats every 12.3 Å, with the crystal's lattice held. The vacancy is made by removing Zn²⁺, against a uniform background charge, so no polaron goes with it.", "The potential's own figures and the size corrections come from structures that the learned potential PET-MAD relaxed and DFT didn't. The potential was trained on r²SCAN, and has no notion of charge.", "Each energy has its own size correction, for the strain between the defect and its periodic copies, which the potential finds in a cell of 280 atoms. By a sum over point charges, the charge's interaction with its copies makes the barrier too high by about 1.7 eV divided by the static permittivity, which wasn't calculated.", "The search follows a limited number of forms and hops, and can miss a lower path.", "Fixed settings of the search for hops, unless a run says otherwise: BFGS relaxes the defect's forms to 0.015 eV/Å or for 150 steps, whichever comes first. Each hop is first relaxed halfway along, in up to 5 of the roomiest ways past the atoms in between. Only hops that may bear on a barrier, and a few more, get a band, by one of those ways. Another way gets one only if its middle lies below that band's top, so a lower way can be missed. A band starts with 5 to 9 images between its ends, and has springs of 1 eV/Å² and the improved tangent. FIRE moves it to 0.3 eV/Å or for 25 steps, and then, with its top image climbing and looser limits for the others, to 0.04 eV/Å or for 80 steps. A band that passes a resting place is split there. A top image that hasn't settled is then moved on its own, by BFGS. A hop is given up if its ends relax to other places, if over 0.12 eV/Å is left on its top image, or if an atom jumps over 2.2 Å between images. In a larger cell BFGS relaxes each form and saddle to 0.01 eV/Å or for 110 steps, with a saddle kept from moving along its unstable mode, or along its band if none is found. It counts as lost there if its fastest atom's distance to one of its 4 nearest neighbours changes by over 0.3 Å. Any band still running 120 minutes into the search is stopped, and so is any relaxation at 180 minutes.", "Fixed settings of the denser bands in PET-MAD: up to 12 hops that still have no saddle, and may decide the easiest path or the barrier that was asked for, get such bands from two starts, and keep the lower. Those have 7 to 35 images between their ends, whatever number the run has set, and springs of 5 eV/Å². FIRE moves them whole for up to 250 steps, and only then do their top images climb, by BFGS. They are given up 220 minutes into the search, and in this potential the search's other two limits on time are 180 minutes longer than usual.", "Fixed settings of DFT's correction of a hop: it takes up to 10 quasi-Newton steps, which start from the potential's force constants and move no atom over 0.2 Å. They end once the next is predicted to change the energy by under 0.02 eV, or 0.06 after the last that is allowed, and that change is added. A saddle whose first forces reach 0.15 eV/Å (rms) is also tested by a step off it, if any step is left.", "The values leave out spin–orbit coupling.", "The remaining notes are on the crystal's structure and ground state.", "The gap in r²SCAN+rVV10 is typically 20 to 30% too narrow, by our tests.", "With spin–orbit coupling a gap in r²SCAN+rVV10 is usually too narrow, so it needn't be nearer the real one than the gap without."], "caution": "Some of these results are doubtful; see the notes after them.", "structure": {"cell": {"a": 6.157, "c": 12.335}, "sites": [["Zn", "2a", 0, 0, 0], ["In", "2b", 0, 0, 0.5], ["In", "2c", 0, 0.5, 0.25], ["Te", "8g", 0.2134, 0.2648, 0.8676]], "relaxed_in": "r²SCAN+rVV10", "starting_structure": "a calculated one from the Materials Project"}, "values": {"barrier_eV": 1.31, "path_crosses_the_crystal": "in the ab plane", "hops_calculated_in_DFT": [{"between": "two Zn sites", "length_Å": 6.16, "direction": "along a", "saddle_above_the_lowest_form_eV": 1.31}], "neighbours_of_the_moving_ion": {"at_the_limiting_saddle": "3 Te at 2.53 to 2.92 Å and 3 In at 3.26 to 3.76 Å", "nearest_other_atom_there": "Te at 3.40 Å", "nearest_Te_there_had_they_not_moved": "2.19 to 3.60 Å", "nearest_Te_when_it_is_on_its_lattice_site": "4 at 2.66 Å"}, "size_correction_in_the_barrier_eV": -0.1, "by_the_learned_potential_alone": {"barrier_eV": 1.37, "energies_along_the_limiting_hop_without_size_correction_eV": [0.0, 0.23, 1.02, 1.45, 1.39, 1.37, 1.37, 1.47, 1.0, 0.19, 0.0], "limiting_hop_bows_by_Å": 0.4}}, "ground_state": {"method": "r²SCAN+rVV10", "program": "dft", "energy_above_hull_meV_per_atom": 0, "magnetic_order": "none"}, "notes_on_the_results": {"notes": ["In the potential, and before any correction for the cell's size, the limiting hop has a resting place on the way, 0.10 eV below the saddle.", "On the potential's vacancy and saddle, r²SCAN+rVV10 found forces of 0.08 eV/Å (rms). Relaxing them in r²SCAN+rVV10 moved atoms by up to 0.12 Å. That took 1 step for the vacancy and 1 step for the saddle.", "Of 3 candidate hops, the potential has a finished band for each. With no correction for the cell's size, it has the limiting hop's top at 1.47 eV. The lowest hops that this calculation left to the potential are one of 7.55 Å along ⟨111⟩, with its top at 1.62 eV by a path that bows 2.1 Å; one of 8.71 Å along ⟨110⟩, at 1.79 eV by a path that bows 3.6 Å.", "Joining hops into one network in all three directions takes 1.62 eV, by a calculation that rests partly on structures which only the potential relaxed. As the potential relaxes it, the path of the 1.62 eV hop bows 2.1 Å, so there may be other ways between its ends, which weren't followed.", "To the potential this lattice is squeezed, with a mean pressure of 0.6 GPa, which can shift its own values.", "In the supercell the potential has 1.47 eV for the saddle that limits its own easiest path, and on the same structures, with no atom moved, a second potential, PET-OMat, has 1.25 eV."]}, "run_times": {"this_property": ["The learned potential PET-MAD, relaxations and nudged elastic bands for a vacancy's hops, then single points of the smaller cell in PET-OMat (55 atoms, at least 3 paths, minima and saddles relaxed again with 279 atoms): 13 min on 16 vCPUs (AMD EPYC).", "The learned potential PET-MAD, finite-difference Hessian to precondition DFT's steps, 2 runs (55 atoms): 48 to 51 s each on 4 vCPUs (AMD EPYC).", "r²SCAN+rVV10 single point, 4 runs (55 atoms, 1 k-point, charged cell): 38 to 45 s each on 4 vCPUs (AMD EPYC), summing to 2.8 min.", "Together these used 3.8 vCPU-hours."]}}